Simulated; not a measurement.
{"series": "Exchange of X in ZrX4 with H2O, in the gas", "what_changes": "the ligand X", "about": "These values are gathered from the members' own records, and the series may have further members that aren't given here. A pair of members is compared in the methods that have both. The methods disagree on it if two put it in opposite orders, each by more than any stated margin, and it's otherwise too close to tell if one is within that margin. Signs are counted likewise. A percentage is null where the mean size is within the margin. Agreement between methods doesn't show that they're right.", "quantities": [{"quantity": "the reaction's enthalpy at 298 K, in kJ/mol", "methods_and_checks": ["Single points, in Gaussian bases, on PBE0-D3(BJ) structures, with shared vibrational and spin–orbit terms. CCSD(T) is in a triple-zeta basis, with MP2's correction to quadruple zeta. A member may never have been made. The check that follows covers only the members that are marked as within it. On 30 measured exchange enthalpies (nearly all the mean, per ligand, of replacing all of a centre's halides, methyls or hydrides with HF or water), ωB97M-V is off by a mean of 5 kJ/mol (11%), and passes the marks that were set beforehand."], "members": [{"member": "ZrH4 (X = H)", "ωB97M-V": -202.0, "PBE0-D3(BJ)": -196.2, "r²SCAN-D4": -208.8, "ωB97M(2)": -208.6, "CCSD(T)": -204.5}, {"member": "ZrMe4 (X = Me)", "ωB97M-V": -189.0, "PBE0-D3(BJ)": -179.6, "r²SCAN-D4": -186.0, "ωB97M(2)": -192.9, "CCSD(T)": -188.6}, {"member": "ZrEt4 (X = Et)", "ωB97M-V": -199.6, "PBE0-D3(BJ)": -187.4, "r²SCAN-D4": -196.2, "ωB97M(2)": -202.4, "CCSD(T)": -196.6}, {"member": "ZrF4 (X = F)", "ωB97M-V": 42.1, "PBE0-D3(BJ)": 42.4, "r²SCAN-D4": 46.9, "ωB97M(2)": 42.4, "CCSD(T)": 38.1}, {"member": "ZrCl4 (X = Cl)", "ωB97M-V": 8.6, "PBE0-D3(BJ)": 16.9, "r²SCAN-D4": 15.5, "ωB97M(2)": 11.0, "CCSD(T)": 12.2}, {"member": "ZrBr4 (X = Br)", "ωB97M-V": 6.9, "PBE0-D3(BJ)": 19.1, "r²SCAN-D4": 15.9, "ωB97M(2)": 15.1, "CCSD(T)": 15.9}, {"member": "ZrI4 (X = I)", "ωB97M-V": -7.3, "PBE0-D3(BJ)": 10.3, "r²SCAN-D4": 3.9, "ωB97M(2)": 8.0, "CCSD(T)": 9.3}, {"member": "Zr(NMe2)4 (X = NMe2, dimethylamido)", "ωB97M-V": -64.1, "PBE0-D3(BJ)": -56.8, "r²SCAN-D4": -61.2, "ωB97M(2)": -61.7, "CCSD(T)": -57.0}, {"member": "Zr(NEtMe)4 (X = NEtMe, ethylmethylamido)", "ωB97M-V": -69.0, "PBE0-D3(BJ)": -62.2, "r²SCAN-D4": -68.7, "ωB97M(2)": -66.7}, {"member": "Zr(NEt2)4 (X = NEt2, diethylamido)", "ωB97M-V": -67.3, "PBE0-D3(BJ)": -59.6, "r²SCAN-D4": -67.8, "ωB97M(2)": -64.5}, {"member": "Zr(OMe)4 (X = OMe, methoxo)", "ωB97M-V": 8.0, "PBE0-D3(BJ)": 10.7, "r²SCAN-D4": 10.4, "ωB97M(2)": 10.3, "CCSD(T)": 11.8}, {"member": "Zr(OEt)4 (X = OEt, ethoxo)", "ωB97M-V": 9.8, "PBE0-D3(BJ)": 12.7, "r²SCAN-D4": 11.5, "ωB97M(2)": 12.5, "CCSD(T)": 15.2}, {"member": "Zr(OiPr)4 (X = OiPr, isopropoxo)", "note": "In PBE0-D3(BJ), Zr(OH)(OiPr)3 keeps 2 stray imaginary modes, of up to 65i cm⁻¹, which pushing the atoms that way didn't remove.", "ωB97M-V": 10.7, "PBE0-D3(BJ)": 13.3, "r²SCAN-D4": 12.3, "ωB97M(2)": 14.1}, {"member": "Zr(OtBu)4 (X = OtBu, tert-butoxo)", "ωB97M-V": 14.8, "PBE0-D3(BJ)": 17.2, "r²SCAN-D4": 15.0, "ωB97M(2)": 18.5}], "agreement": {"margin": 4.0, "all methods": {"on_each_member's_sign": {"agree": 13, "disagree": 1}, "on_each_pair's_order": {"agree": 70, "disagree": 0, "too_close_to_tell": 21}}, "PBE0-D3(BJ) against ωB97M-V": {"on_each_member's_sign": {"agree": 13, "disagree": 1}, "on_each_pair's_order": {"agree": 72, "disagree": 0, "too_close_to_tell": 19}, "mean_difference": 7.01, "mean_absolute_difference_as_percent_of_the_mean_size": 10.9, "mean_absolute_difference_in_changes_between_members_as_percent_of_their_mean_size": 5.9}, "r²SCAN-D4 against ωB97M-V": {"on_each_member's_sign": {"agree": 13, "disagree": 0, "too_close_to_tell": 1}, "on_each_pair's_order": {"agree": 74, "disagree": 0, "too_close_to_tell": 17}, "mean_difference": 2.86, "mean_absolute_difference_as_percent_of_the_mean_size": 6.1, "mean_absolute_difference_in_changes_between_members_as_percent_of_their_mean_size": 5.2}, "ωB97M(2) against ωB97M-V": {"on_each_member's_sign": {"agree": 13, "disagree": 1}, "on_each_pair's_order": {"agree": 75, "disagree": 0, "too_close_to_tell": 16}, "mean_difference": 2.32, "mean_absolute_difference_as_percent_of_the_mean_size": 6.6, "mean_absolute_difference_in_changes_between_members_as_percent_of_their_mean_size": 5.9}, "CCSD(T) against ωB97M-V": {"on_each_member's_sign": {"agree": 9, "disagree": 1}, "on_each_pair's_order": {"agree": 36, "disagree": 0, "too_close_to_tell": 9}, "mean_difference": 4.24, "mean_absolute_difference_as_percent_of_the_mean_size": 7.5, "mean_absolute_difference_in_changes_between_members_as_percent_of_their_mean_size": 6.3}}}, {"quantity": "the saddle point's enthalpy over the separate reactants at 298 K, in kJ/mol", "methods_and_checks": ["Single points, in Gaussian bases, on PBE0-D3(BJ) structures, with shared vibrational and spin–orbit terms. CCSD(T) is in a triple-zeta basis, with MP2's correction to quadruple zeta. A member may never have been made. The check that follows covers only the members that are marked as within it. A check on 9 measured activation energies (of β-hydride elimination from alkyls of B, Al and Ga, and of the decay of SiH4, Si2H6 and GeH4) missed its marks, as only 5 gave a saddle in PBE0. With ωB97M-V added for such saddles, 9 of the same cases give one, and ωB97M-V is off by a mean of 10 kJ/mol (6.3%), and most on Si2H6, whose saddle lies under its products. Its changes between like molecules are 83% off, and too few are clear for a verdict. Any complex of the two reactants isn't calculated here. Where a Lewis acid meets a base such as NH3 or H2O, the barrier from their complex can be higher by 100 kJ/mol or more."], "members": [{"member": "ZrH4 (X = H)", "note": "The saddle lies below the separate reactants, which first bind to each other.", "ωB97M-V": -53.8, "PBE0-D3(BJ)": -63.7, "r²SCAN-D4": -73.3, "ωB97M(2)": -56.0, "CCSD(T)": -52.7}, {"member": "ZrMe4 (X = Me)", "note": "The saddle lies below the separate reactants, which first bind to each other.", "ωB97M-V": -13.8, "PBE0-D3(BJ)": -16.6, "r²SCAN-D4": -24.5, "ωB97M(2)": -13.6, "CCSD(T)": -12.6}, {"member": "ZrEt4 (X = Et)", "note": "The saddle lies below the separate reactants, which first bind to each other.", "ωB97M-V": -26.2, "PBE0-D3(BJ)": -27.2, "r²SCAN-D4": -33.4, "ωB97M(2)": -25.2, "CCSD(T)": -23.9}, {"member": "ZrF4 (X = F)", "note": "In enthalpy the saddle lies below the separate products, so parting those takes more than this barrier.", "ωB97M-V": 5.1, "PBE0-D3(BJ)": 5.5, "r²SCAN-D4": -0.6, "ωB97M(2)": 7.7, "CCSD(T)": 4.0}, {"member": "ZrCl4 (X = Cl)", "ωB97M-V": 12.8, "PBE0-D3(BJ)": 12.6, "r²SCAN-D4": 7.0, "ωB97M(2)": 15.7, "CCSD(T)": 17.4}, {"member": "ZrBr4 (X = Br)", "ωB97M-V": 17.9, "PBE0-D3(BJ)": 19.0, "r²SCAN-D4": 13.6, "ωB97M(2)": 24.2, "CCSD(T)": 23.6}, {"member": "ZrI4 (X = I)", "ωB97M-V": 19.1, "PBE0-D3(BJ)": 20.6, "r²SCAN-D4": 15.6, "ωB97M(2)": 29.9, "CCSD(T)": 29.4}, {"member": "Zr(NMe2)4 (X = NMe2, dimethylamido)", "note": "The saddle lies below the separate reactants, which first bind to each other.", "ωB97M-V": -29.7, "PBE0-D3(BJ)": -31.8, "r²SCAN-D4": -34.9, "ωB97M(2)": -28.1, "CCSD(T)": -29.3}, {"member": "Zr(NEtMe)4 (X = NEtMe, ethylmethylamido)", "note": "The saddle lies below the separate reactants, which first bind to each other.", "ωB97M-V": -30.3, "PBE0-D3(BJ)": -30.2, "r²SCAN-D4": -33.5, "ωB97M(2)": -28.4}, {"member": "Zr(NEt2)4 (X = NEt2, diethylamido)", "note": "The saddle lies below the separate reactants, which first bind to each other.", "ωB97M-V": -23.0, "PBE0-D3(BJ)": -21.7, "r²SCAN-D4": -27.0, "ωB97M(2)": -20.2}, {"member": "Zr(OMe)4 (X = OMe, methoxo)", "note": "The saddle lies below the separate reactants, which first bind to each other. In enthalpy the saddle lies below the separate products, so parting those takes more than this barrier.", "ωB97M-V": -7.2, "PBE0-D3(BJ)": -10.1, "r²SCAN-D4": -18.7, "ωB97M(2)": -5.1, "CCSD(T)": -6.2}, {"member": "Zr(OEt)4 (X = OEt, ethoxo)", "note": "The saddle lies below the separate reactants, which first bind to each other. In enthalpy the saddle lies below the separate products, so parting those takes more than this barrier.", "ωB97M-V": -11.7, "PBE0-D3(BJ)": -13.4, "r²SCAN-D4": -21.6, "ωB97M(2)": -8.7, "CCSD(T)": -10.0}, {"member": "Zr(OiPr)4 (X = OiPr, isopropoxo)", "note": "The saddle lies below the separate reactants, which first bind to each other. In enthalpy the saddle lies below the separate products, so parting those takes more than this barrier. In PBE0-D3(BJ), Zr(OH)(OiPr)3 keeps 2 stray imaginary modes, of up to 65i cm⁻¹, which pushing the atoms that way didn't remove.", "ωB97M-V": -14.9, "PBE0-D3(BJ)": -15.8, "r²SCAN-D4": -23.5, "ωB97M(2)": -10.7}, {"member": "Zr(OtBu)4 (X = OtBu, tert-butoxo)", "note": "The saddle lies below the separate reactants, which first bind to each other. In enthalpy the saddle lies below the separate products, so parting those takes more than this barrier.", "ωB97M-V": -13.2, "PBE0-D3(BJ)": -13.1, "r²SCAN-D4": -21.6, "ωB97M(2)": -8.2}], "agreement": {"margin": 4.0, "all methods": {"on_each_member's_sign": {"agree": 13, "disagree": 0, "too_close_to_tell": 1}, "on_each_pair's_order": {"agree": 76, "disagree": 0, "too_close_to_tell": 15}}, "PBE0-D3(BJ) against ωB97M-V": {"on_each_member's_sign": {"agree": 14, "disagree": 0}, "on_each_pair's_order": {"agree": 78, "disagree": 0, "too_close_to_tell": 13}, "mean_difference": -1.21, "mean_absolute_difference_as_percent_of_the_mean_size": 9.3, "mean_absolute_difference_in_changes_between_members_as_percent_of_their_mean_size": 12.0}, "r²SCAN-D4 against ωB97M-V": {"on_each_member's_sign": {"agree": 13, "disagree": 0, "too_close_to_tell": 1}, "on_each_pair's_order": {"agree": 76, "disagree": 0, "too_close_to_tell": 15}, "mean_difference": -7.68, "mean_absolute_difference_as_percent_of_the_mean_size": 38.6, "mean_absolute_difference_in_changes_between_members_as_percent_of_their_mean_size": 19.6}, "ωB97M(2) against ωB97M-V": {"on_each_member's_sign": {"agree": 14, "disagree": 0}, "on_each_pair's_order": {"agree": 78, "disagree": 0, "too_close_to_tell": 13}, "mean_difference": 3.01, "mean_absolute_difference_as_percent_of_the_mean_size": 16.7, "mean_absolute_difference_in_changes_between_members_as_percent_of_their_mean_size": 13.8}, "CCSD(T) against ωB97M-V": {"on_each_member's_sign": {"agree": 9, "disagree": 0, "too_close_to_tell": 1}, "on_each_pair's_order": {"agree": 41, "disagree": 0, "too_close_to_tell": 4}, "mean_difference": 2.72, "mean_absolute_difference_as_percent_of_the_mean_size": 14.9, "mean_absolute_difference_in_changes_between_members_as_percent_of_their_mean_size": 13.0}}}]}